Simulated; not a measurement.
{"formula": "GdWB4", "space_group": "Pbam", "property": "electric field gradients and quadrupole couplings", "method": {"name": "r²SCAN", "program": "dft", "known_error": "In our tests on 74 crystals, none a known magnet or with a U, 83 quadrupole couplings lay typically 10% from the measured ones, but small ones can be far off, and in four salts with nearly degenerate d orbitals Fe's Mössbauer splittings were mostly 1.6 to 3 times too large."}, "notes": ["The gradients are for atoms at rest. Vzz is the tensor's principal value of largest size. A coupling is the size of eQVzz/h, for the isotope's tabulated quadrupole moment Q (Stone, IAEA, INDC(NDS)-0833, 2021). A site's number counts its element's sites in the structure's order.", "Spin–orbit coupling is left out, which can move the gradients at and beside Gd and W. In our tests it moved some heavy elements' by next to nothing, and Bi's in Bi₂Se₃ by over half.", "The gradient at Gd is less sure than the known error says: in our tests on three metals, Gd's was 0.4 to 1.6 times the measured one.", "We haven't compared a gradient at W with measurement, so the known error doesn't cover it.", "The gradients are those of the magnetic state, whose order, uneven filling of the orbitals or slight distortion can give a site a gradient or an asymmetry that the structure's symmetry forbids. Where it makes a site's atoms differ, the largest is given. An NQR line leaves out the hyperfine field of that order, which would split it.", "The remaining notes are on the crystal's structure and ground state.", "In an intermetallic compound, boride, carbide or silicide of a transition metal, the gap in r²SCAN can be too wide as well as too narrow.", "r²SCAN can choose the wrong magnetic order, or give one to a crystal that really has none."], "caution": "Some of these results are doubtful; see the notes after them.", "values": {"sites": {"Gd": {"Vzz_1e21_V_per_m2": -8.12, "asymmetry": 0.59, "isotope": "155Gd", "quadrupole_coupling_size_MHz": 249, "highest_NQR_line_MHz": 132}, "W": {"Vzz_1e21_V_per_m2": -9.24, "asymmetry": 0.05}, "B1": {"Vzz_1e21_V_per_m2": -0.59, "asymmetry": 0.37, "Vzz_axis": "at 40° to its shortest bond (to B)", "isotope": "11B", "quadrupole_coupling_size_MHz": 0.58, "highest_NQR_line_MHz": 0.296}, "B2": {"Vzz_1e21_V_per_m2": -0.26, "asymmetry": 0.89, "Vzz_axis": "towards a neighbouring B", "isotope": "11B", "quadrupole_coupling_size_MHz": 0.257, "highest_NQR_line_MHz": 0.145}, "B3": {"Vzz_1e21_V_per_m2": -0.63, "asymmetry": 0.2, "Vzz_axis": "towards a neighbouring B", "isotope": "11B", "quadrupole_coupling_size_MHz": 0.619, "highest_NQR_line_MHz": 0.311}, "B4": {"Vzz_1e21_V_per_m2": 0.69, "asymmetry": 0.36, "Vzz_axis": "at 89° to its shortest bond (to B)", "isotope": "11B", "quadrupole_coupling_size_MHz": 0.68, "highest_NQR_line_MHz": 0.347}}}, "structure": {"cell": {"a": 6.051, "b": 11.701, "c": 3.639}, "sites": [["Gd", "4g", 0.1267, 0.1497, 0], ["W", "4g", 0.1291, 0.4163, 0], ["B", "4h", 0.0244, 0.6923, 0.5], ["B", "4h", 0.1133, 0.5469, 0.5], ["B", "4h", 0.135, 0.9679, 0.5], ["B", "4h", 0.2153, 0.8143, 0.5]], "relaxed_in": "r²SCAN", "starting_structure": "a calculated one from the Open Quantum Materials Database"}, "ground_state": {"method": "r²SCAN", "program": "dft", "energy_above_hull_meV_per_atom": 0, "magnetic_order": "ferromagnetic", "kind_of_order_is_decided_in_this_method": false}, "notes_on_the_results": {"notes": ["By Löwdin's projections, B1's p orbital along the axis of Vzz holds 0.88 electrons, and the two across it 0.84 each on average; B3's p orbital along the axis of Vzz holds 0.88 electrons, and the two across it 0.84 each on average; B4's p orbital along the axis of Vzz holds 0.77 electrons, and the two across it 0.90 each on average. These counts move charge from anions to cations, so they compare only between sites with like neighbours, and to about 0.03 electron. In our tests an imbalance of under 0.2 electron followed the gradient poorly.", "Where the asymmetry is near 1, Vzz's sign and axis say little.", "The remaining notes are on the crystal's structure and ground state.", "The magnetic order is undecided, since the lowest states are too close to rank with confidence.", "The gap depends on the order: in r²SCAN and on the same k-points, another state, with opposed spins and no net moment, has a gap that is 0.17 eV wider."]}, "run_times": {"this_property": ["r²SCAN single point with electric field gradients (24 atoms, 144 k-points, spin-polarised): 35 s on 16 vCPUs (AMD EPYC).", "r²SCAN single point (24 atoms, 144 k-points, spin-polarised): 34 s on 16 vCPUs (AMD EPYC).", "Together these used 18 vCPU-minutes."]}}